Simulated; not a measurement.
{"formula": "Pt7InBi2P2", "space_group": "I4/mmm", "property": "plasma frequency and Fermi velocity", "method": {"name": "r²SCAN", "program": "The DFT code and BoltzTraP2 26.3.1", "known_error": "In our tests on 28 metals, its plasma frequencies missed the measured ones by 13% in the median and were mostly too high, most of all in the magnets Fe and FeSn, at 1.7 and 2.6 times the measured."}, "notes": ["BoltzTraP2 interpolated the bands from 572 irreducible k-points. The sums over the Fermi surface are at 300 K, without spin–orbit coupling. The plasma frequency is Drude's, unscreened. All electrons are taken to have one mean free path λ, which isn't calculated. Correlations that make electrons heavier are left out."], "structure": {"cell": {"a": 3.951, "c": 29.455}, "sites": [["Pt", "2a", 0, 0, 0], ["Pt", "4e", 0, 0, 0.1936], ["Pt", "8g", 0, 0.5, 0.0725], ["In", "2b", 0, 0, 0.5], ["Bi", "4e", 0, 0, 0.2899], ["P", "4e", 0, 0, 0.1158]], "relaxed_in": "r²SCAN", "starting_structure": "a calculated one from the Alexandria database"}, "values": {"plasma_frequency_eV": 4.38, "rms_fermi_velocity_1e5_m_per_s": 7.47, "resistivity_times_mean_free_path_1e-16_ohm_m2": 20.4, "lowest_plasma_frequency_eV": 2.31, "highest_plasma_frequency_eV": 5.11, "resistivity_times_mean_free_path_along_best_axis_1e-16_ohm_m2": 15.3, "resistivity_times_mean_free_path_along_worst_axis_1e-16_ohm_m2": 59.7}, "ground_state": {"method": "r²SCAN", "program": "dft", "energy_above_hull_meV_per_atom": 0, "magnetic_order": "none"}, "notes_on_the_results": {"notes": ["The plasma frequency is 5.11 eV in the ab plane and 2.31 along c, with a root mean square of 4.38. On their own k-mesh, these sums have 0.25 states per eV and atom at the Fermi level.", "The resistivity times λ is 15.3 × 10⁻¹⁶ Ω m² in the ab plane and 59.7 along c, with a harmonic mean of 20.4."]}, "run_times": {"this_property": ["r²SCAN single point with band energies (12 atoms, 200 k-points, bands at 45 k-points): 22 s on 4 vCPUs (AMD EPYC).", "r²SCAN single point with band energies, 6 runs (12 atoms, 200 k-points): from 12 s (bands at 119 k-points) to 36 s (bands at 320 k-points) on 16 vCPUs (AMD EPYC), summing to 2.7 min.", "BoltzTraP2, band interpolation and Boltzmann transport, 4 runs (12 atoms, 10 bands): from 7 s (45 irreducible k-points) to 9 s (572 irreducible k-points) on 4 vCPUs (AMD EPYC), summing to 32 s.", "Together these used 47 vCPU-minutes."]}}